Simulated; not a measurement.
{"formula": "KNaWS4", "space_group": "P2_1/m", "property": "band gap", "method": {"name": "HSE06, without phonons or spin–orbit coupling, but for the values that name the coupling", "program": "dft", "known_error": "In our tests on 150 semiconductors to which it gave 1 to 4 eV, HSE06 missed the measured gap by 0.3 eV on average, and was up to about 1 eV too narrow in ionic ones."}, "notes": ["HSE06's band edges were sought on its k-mesh, at points where the ground state's bands lie at or near their edges, and where its own levels pointed to a narrower gap. So a place that symmetry doesn't fix is usually taken from those bands, and is only rough.", "The change that spin–orbit coupling makes to the gap is from HSE06 made self-consistent with it.", "Coordinates of k are in the reciprocal axes of the conventional cell."], "structure": {"cell": {"a": 6.61, "b": 6.852, "c": 8.544, "beta": 107.89}, "sites": [["K", "2e", 0.2254, 0.25, 0.4304], ["Na", "2e", 0.2706, 0.25, 0.9517], ["W", "2e", 0.7109, 0.25, 0.8121], ["S", "2e", 0.9012, 0.25, 0.0705], ["S", "2e", 0.9104, 0.25, 0.6478], ["S", "4f", 0.5014, 0.0042, 0.2377]], "relaxed_in": "r²SCAN+rVV10", "starting_structure": "a calculated one from the Alexandria database"}, "values": {"band_gap_eV": 2.56, "gap_type": "indirect", "valence_top_at": "near k = (0.37, 0, −0.3)", "conduction_bottom_at": "Γ", "least_direct_gap_eV": 2.6, "least_direct_gap_at": "Γ", "band_gap_with_spin_orbit_eV": 2.56, "least_direct_gap_with_spin_orbit_eV": 2.6}, "ground_state": {"method": "r²SCAN+rVV10", "program": "dft", "energy_above_hull_meV_per_atom": 0, "band_gap_eV": 1.98, "band_gap_with_spin_orbit_eV": 1.98, "magnetic_order": "none"}, "run_times": {"this_property": ["HSE06 single point with band energies, 2 runs (14 atoms): 13 s (12 k-points, bands at 1 k-point) and 20 s (24 k-points, bands at 6 k-points) on 16 vCPUs (Intel Xeon).", "HSE06+SOC single point with band energies (14 atoms, 12 k-points, bands at 1 k-point): 71 s on 16 vCPUs (Intel Xeon).", "Together these used 28 vCPU-minutes."]}}